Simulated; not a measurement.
{"formula": "Re2Al", "space_group": "I4/mmm", "property": "relaxed structure and ground state", "method": {"name": "BLYP", "program": "dft", "in_general": "The crystal is relaxed with density functional theory in a plane-wave PAW code, using BLYP, a GGA functional, with spin. DFT starts from a learned potential's guess (PET-MAD or PET-OMat) where that lies near the starting structure, and from the starting structure too where the guess goes far. A few collinear magnetic orders are tried wherever a moment survives, and the relaxation keeps the starting symmetry unless such an order lowers it. All this is at 0 K, for perfectly ordered crystals, without zero-point energy, spin–orbit coupling, a Hubbard U or long-range dispersion forces."}, "values": {"volume_Å3_per_atom": 14.96, "density_g_per_cm3": 14.77, "formation_energy_eV_per_atom": -0.258, "band_gap_eV": 0.0, "magnetic_order": "none"}, "structure": {"cell": {"a": 3.03, "c": 9.778}, "sites": [["Re", "4e", 0, 0, 0.3311], ["Al", "2a", 0, 0, 0]], "relaxed_in": "BLYP", "starting_structure": "a calculated one from the Materials Project", "before_relaxation": {"space_group": "I4/mmm", "cell": {"a": 2.994, "c": 9.54}, "sites": [["Re", "4e", 0, 0, 0.331], ["Al", "2a", 0, 0, 0]]}}, "notes_on_the_results": {"notes": ["Relaxed Re₂Al: space group I4/mmm, 3 atoms in the primitive cell, 14.96 Å³ per atom, 14.77 g/cm³", "Neighbours: Re has 9 Re (4 at 2.67, 4 at 3.03 and 1 at 3.30 Å) and 4 Al at 2.71 Å [1 more Al at 3.24 Å]. Al has 8 Re at 2.71 Å and 4 Al at 3.03 Å.", "Formation energy: −0.258 eV per atom, from hcp Re (space group P6_3/mmc) and fcc Al (space group Fm-3m).", "Magnetism: no moments. No lower state came from starting with parallel spins.", "Band gap (BLYP): none, so it is a metal. The density of states at the Fermi level, averaged over about 0.1 eV, is 0.51 per eV per atom."]}, "run_times": {"this_calculation": ["BLYP single point, 4 runs (3 atoms): from 5 s (243 k-points, spin-polarised) to 8 s (800 k-points, spin-polarised, light settings) on 4 vCPUs (Intel Xeon), summing to 24 s.", "BLYP relaxation, 2 runs (3 atoms): 9 s (972 k-points, 6 steps) and 33 s (6,561 k-points, 5 steps) on 4 vCPUs (Intel Xeon).", "BLYP single point with band energies (3 atoms, 972 k-points, bands at 387 k-points): 7 s on 4 vCPUs (Intel Xeon).", "Together these used 4.9 vCPU-minutes."]}}